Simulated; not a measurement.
{"material": "amorphous SiO₂/largely crystalline HfO₂ with an oxide layer of 50% Ga and 50% Tc", "family": "dipole layers between amorphous silica and largely crystalline hafnia", "design": {"dopant": "Ga", "codopant": "Tc", "share": 50}, "added_cations_1e14_per_cm2": {"Ga": 3.63, "Tc": 3.63}, "method": "Learned potentials made this structure. NEP89 quenched the two films, and PET-MAD relaxed them, and then, with every mass set to 25 u, melted the middle of the stack at 5000 K, held it at 3200 K for 4.5 ps, cooled it to 1400 K in 9 ps and then to 100 K, and relaxed it. r²SCAN at 500 eV (PAW, Γ point, dipole correction) then relaxed it for up to 12 steps, towards 0.12 eV/Å. Atoms tagged 0 stayed where the potentials put them, and those tagged 2 moved as one body. The undoped stacks' and crystalline oxides' values were calculated beforehand in the DFT code, with the same PAW files. A threshold shift is the vacuum step of a blank, which is the same stack with a layer of HfO₂, less this stack's. In trials with Tc alone, no chain of bonds joined the silica to the hafnia in 8 of 11 cells. The shift of such a cell is that of two separate faces with the oxide between them, and not of a bonded gate stack.", "check_against_measurements": "This method missed its check: for six elements, differences between mean shifts were 0.32 V off, where 0.25 was allowed and predicting no change gives 0.44. That supports a large change's direction, and not its size. The other quantities are unchecked. No measured shift was compared for Ga. No measured shift was compared for Tc.", "limits": "There is no silicon channel, gate metal or fixed charge, and the layer was put at the interface by hand. The potentials have no explicit long-range electrostatics. PET-MAD's energies favour large dipoles more than r²SCAN's do, so it probably exaggerates differences between layers. The slab's free faces can set its gap. The melt's height is fixed by an assumed volume for each oxide, which the added thickness mostly repeats.", "note": "This is one small glass. Its step scatters from glass to glass by 0.6 to 1.2 V, depending on the layer, so only the mean of many is a prediction. A state's shares are as the DFT code divides it among the atoms, and another division would give other shares.", "zero_of_the_shifts": "The blank only adds HfO₂ to HfO₂, which should shift nothing, yet its vacuum step lies 0.26 ± 0.05 V from that of the stack with no layer, for an unknown cause. So the zero of these shifts is unsure by about that much, and those from the blank were mostly more negative than the measured ones. This layer's mean shift is negative from the blank and positive from the stack with no layer, so the calculation doesn't show which way it moves a threshold.", "threshold_shift_of_all_cells_V": {"mean": -0.066, "standard_error": 0.079, "cells": 108, "mean_from_the_stack_with_no_layer": 0.228}, "r2SCAN": {"vacuum_step_hafnia_less_silica_eV": -1.792, "slab_gap_eV": 2.067, "highest_filled_state_shares": {"O": 0.94, "Si": 0.0, "Hf": 0.04, "Tc": 0.01, "Ga": 0.01}, "lowest_empty_state_shares": {"O": 0.48, "Si": 0.0, "Hf": 0.01, "Tc": 0.49, "Ga": 0.02}, "threshold_shift_V": 0.996, "largest_force_left_eV_per_angstrom": 0.095, "dopants": {"Ga": {"effective_coordination_number": 3.76, "oxygen_bond_angstrom": 1.823, "share_of_its_oxygens_on_Si": 0.4, "share_of_its_oxygens_on_Hf": 0.2}, "Tc": {"effective_coordination_number": 4.07, "oxygen_bond_angstrom": 1.73, "share_of_its_oxygens_on_Si": 0.0, "share_of_its_oxygens_on_Hf": 0.29}}, "Si_O_Si_bridges": 43, "oxygens_on_one_Si": 10, "O_O_bonds": 0}, "structure_from_the_learned_potentials": {"cell_angstrom": [10.5, 10.5, 30.0], "elements": "O Si O O Si O O O Si O O O Si Si O O Si O O Si Si Si O O O O O O O Si Si O O Si O Si Si O Si O O O O O O O Si O O Si O Si O Si O Si O O O Si O O O Si O O Si Si O O O O O O Hf O O Hf O Hf O Hf O O Hf O O O O O O Hf O O Hf Hf O O Hf O Hf O O O O O O Hf Hf Hf O Hf O Hf Hf O Hf O O O O Hf O O O Hf Hf O O Hf O O O Hf O O Hf O O O Hf O O O O Tc O O O O Ga O O Tc O O O Tc Ga Tc Ga O O O O O O O O O Ga O", "tags": "1110100111100111100000000110110111001101000010001111101001101001000010112221222212112121221121211111221121111122211211221122122112221211122212211111111111111111111111111111", "positions_angstrom": [[0.333, 8.555, 12.223], [9.503, 9.445, 11.892], [5.941, 6.141, 8.905], [5.727, 4.44, 7.105], [4.206, 8.222, 11.376], [9.86, 3.636, 5.705], [4.069, 10.345, 7.444], [7.485, 7.807, 10.146], [3.465, 6.481, 19.926], [6.928, 3.911, 9.505], [5.625, 7.744, 12.063], [3.89, 1.062, 5.101], [5.192, 7.603, 5.889], [6.142, 1.116, 10.761], [0.97, 4.638, 9.901], [3.169, 5.828, 8.993], [1.541, 5.948, 9.082], [2.062, 2.992, 5.454], [9.553, 6.292, 5.863], [6.739, 4.906, 8.262], [4.602, 10.347, 5.898], [10.162, 10.208, 6.331], [0.714, 2.523, 7.641], [4.682, 3.587, 5.017], [3.867, 2.398, 7.36], [5.628, 4.86, 19.274], [1.776, 9.481, 10.262], [0.279, 1.008, 5.534], [8.966, 2.365, 8.906], [8.481, 8.634, 9.164], [3.622, 2.554, 5.74], [0.955, 7.14, 9.994], [5.085, 1.774, 11.793], [6.922, 8.557, 11.475], [6.201, 0.14, 6.066], [4.479, 6.776, 8.733], [1.448, 8.135, 11.136], [0.583, 1.362, 10.063], [4.22, 1.172, 8.386], [3.094, 1.156, 9.539], [7.399, 4.626, 5.129], [4.439, 8.884, 5.191], [8.222, 4.952, 7.576], [5.248, 6.187, 5.094], [5.615, 1.264, 9.201], [1.017, 6.368, 7.57], [5.783, 4.693, 5.512], [9.318, 7.638, 8.199], [0.358, 5.686, 12.376], [0.188, 4.432, 11.349], [3.998, 9.727, 11.757], [1.937, 0.552, 10.438], [9.652, 0.417, 12.491], [8.778, 4.847, 6.029], [6.501, 10.062, 11.045], [7.301, 9.563, 6.569], [8.658, 9.953, 5.79], [8.639, 6.733, 15.561], [2.803, 7.502, 11.802], [10.303, 7.266, 6.954], [7.523, 1.926, 10.999], [10.142, 0.188, 7.885], [4.367, 7.405, 7.259], [8.172, 3.093, 10.115], [7.586, 9.566, 8.171], [0.325, 8.695, 6.301], [10.347, 1.604, 8.652], [0.586, 2.57, 6.026], [9.147, 4.057, 10.968], [6.732, 8.081, 6.166], [9.359, 9.488, 10.245], [4.389, 8.002, 9.784], [8.78, 9.39, 22.969], [5.281, 6.667, 23.168], [1.782, 8.141, 24.554], [7.022, 5.23, 21.348], [3.523, 1.745, 24.977], [0.028, 0.305, 23.447], [5.274, 4.138, 22.971], [0.028, 5.554, 23.454], [10.331, 8.066, 20.551], [5.283, 8.14, 24.558], [2.143, 7.444, 19.985], [8.714, 5.504, 19.415], [7.029, 0.303, 23.455], [5.817, 1.812, 16.587], [7.027, 1.743, 24.983], [3.294, 5.493, 18.688], [0.031, 9.436, 24.921], [1.779, 6.666, 23.166], [8.801, 0.013, 19.331], [6.847, 6.451, 19.495], [1.778, 1.417, 23.162], [3.446, 2.93, 20.876], [8.775, 2.89, 24.559], [8.754, 3.965, 20.821], [3.446, 5.5, 21.269], [4.815, 7.399, 19.994], [5.188, 3.618, 17.678], [10.496, 0.054, 21.341], [1.775, 2.889, 24.555], [7.034, 9.436, 24.931], [5.822, 10.25, 19.172], [2.093, 0.959, 12.05], [3.53, 6.997, 24.977], [6.988, 1.443, 14.108], [3.529, 10.016, 21.203], [5.376, 9.27, 20.735], [1.999, 4.646, 17.262], [1.769, 3.916, 20.886], [0.027, 1.742, 24.979], [3.529, 5.554, 23.453], [8.78, 6.667, 23.167], [1.665, 9.351, 20.726], [8.796, 9.251, 20.905], [8.778, 1.42, 23.165], [10.388, 1.295, 19.461], [0.055, 5.316, 21.299], [3.533, 9.439, 24.929], [0.032, 6.994, 24.982], [7.044, 0.04, 21.376], [0.065, 6.41, 19.366], [5.286, 9.388, 22.972], [5.279, 1.416, 23.169], [5.51, 2.391, 19.209], [8.782, 8.14, 24.555], [7.028, 5.552, 23.456], [10.243, 9.096, 15.961], [4.215, 0.797, 14.408], [3.528, 0.303, 23.452], [7.018, 4.185, 24.932], [1.785, 9.388, 22.968], [8.878, 0.876, 16.269], [5.275, 2.891, 24.557], [1.394, 0.02, 19.198], [0.169, 2.685, 20.903], [5.327, 3.694, 20.901], [8.769, 4.14, 22.974], [7.033, 6.993, 24.983], [1.775, 4.138, 22.972], [7.085, 1.252, 19.688], [0.021, 4.185, 24.928], [3.524, 4.188, 24.929], [3.593, 8.178, 14.658], [6.571, 4.429, 16.566], [4.034, 6.571, 14.775], [8.671, 2.576, 19.274], [9.115, 3.403, 15.523], [3.379, 3.275, 17.08], [0.383, 2.234, 17.519], [3.864, 0.755, 12.603], [1.195, 4.28, 15.452], [0.704, 6.889, 14.978], [5.573, 1.886, 14.863], [3.088, 5.611, 13.671], [7.214, 8.053, 20.666], [0.754, 3.273, 12.337], [10.015, 2.063, 15.973], [1.097, 5.304, 13.979], [10.106, 7.467, 16.278], [0.454, 1.58, 12.785], [5.787, 6.464, 14.728], [5.143, 3.449, 14.417], [0.973, 4.495, 19.05], [7.063, 2.677, 21.214], [6.687, 7.077, 17.678], [0.564, 1.505, 14.664], [3.526, 5.98, 16.299], [9.437, 7.573, 17.97], [8.176, 8.702, 12.503], [6.995, 6.116, 16.206], [0.918, 6.506, 17.418]]}, "structure_after_r2SCAN": {"cell_angstrom": [10.5, 10.5, 30.0], "elements": "O Si O O Si O O O Si O O O Si Si O O Si O O Si Si Si O O O O O O O Si Si O O Si O Si Si O Si O O O O O O O Si O O Si O Si O Si O Si O O O Si O O O Si O O Si Si O O O O O O Hf O O Hf O Hf O Hf O O Hf O O O O O O Hf O O Hf Hf O O Hf O Hf O O O O O O Hf Hf Hf O Hf O Hf Hf O Hf O O O O Hf O O O Hf Hf O O Hf O O O Hf O O Hf O O O Hf O O O O Tc O O O O Ga O O Tc O O O Tc Ga Tc Ga O O O O O O O O O Ga O", "tags": "1110100111100111100000000110110111001101000010001111101001101001000010112221222212112121221121211111221121111122211211221122122112221211122212211111111111111111111111111111", "positions_angstrom": [[0.334, 8.559, 12.207], [9.503, 9.448, 11.89], [5.941, 6.141, 8.907], [5.727, 4.44, 7.105], [4.208, 8.316, 11.314], [9.86, 3.636, 5.705], [4.069, 10.345, 7.444], [7.48, 7.811, 10.15], [3.746, 6.406, 19.815], [6.925, 3.914, 9.503], [5.595, 7.835, 12.056], [3.89, 1.062, 5.101], [5.192, 7.603, 5.889], [6.171, 1.145, 10.748], [0.972, 4.666, 9.9], [3.171, 5.84, 9.009], [1.544, 5.964, 9.078], [2.062, 2.992, 5.454], [9.553, 6.292, 5.863], [6.739, 4.906, 8.262], [4.602, 10.347, 5.898], [10.162, 10.208, 6.331], [0.714, 2.523, 7.641], [4.682, 3.587, 5.017], [3.867, 2.398, 7.36], [5.912, 4.823, 19.307], [1.745, 9.53, 10.233], [0.279, 1.008, 5.534], [8.975, 2.385, 8.897], [8.478, 8.632, 9.161], [3.622, 2.554, 5.74], [0.963, 7.169, 9.975], [5.144, 1.809, 11.806], [6.928, 8.588, 11.469], [6.201, 0.14, 6.066], [4.479, 6.776, 8.733], [1.442, 8.185, 11.099], [0.579, 1.386, 10.069], [4.22, 1.172, 8.386], [3.091, 1.19, 9.533], [7.399, 4.626, 5.129], [4.439, 8.884, 5.191], [8.222, 4.952, 7.576], [5.248, 6.187, 5.094], [5.617, 1.272, 9.198], [1.017, 6.368, 7.57], [5.783, 4.693, 5.512], [9.318, 7.638, 8.199], [0.385, 5.726, 12.359], [0.19, 4.46, 11.342], [4.006, 9.845, 11.62], [1.943, 0.592, 10.441], [9.676, 0.41, 12.503], [8.778, 4.847, 6.029], [6.543, 10.095, 11.03], [7.301, 9.563, 6.569], [8.658, 9.953, 5.79], [8.625, 7.094, 15.672], [2.814, 7.603, 11.762], [10.303, 7.266, 6.954], [7.557, 1.947, 10.99], [10.142, 0.188, 7.885], [4.367, 7.405, 7.259], [8.187, 3.121, 10.104], [7.586, 9.566, 8.171], [0.325, 8.695, 6.301], [10.347, 1.604, 8.652], [0.586, 2.57, 6.026], [9.145, 4.114, 10.946], [6.732, 8.081, 6.166], [9.354, 9.486, 10.246], [4.406, 8.033, 9.745], [9.007, 9.277, 22.935], [5.507, 6.554, 23.134], [2.008, 8.029, 24.52], [7.279, 5.134, 21.344], [3.749, 1.633, 24.944], [0.254, 0.192, 23.414], [5.5, 4.025, 22.938], [0.254, 5.441, 23.421], [10.591, 7.971, 20.618], [5.509, 8.028, 24.525], [2.402, 7.348, 19.883], [8.964, 5.373, 19.396], [7.255, 0.19, 23.421], [6.046, 2.059, 16.392], [7.253, 1.63, 24.949], [3.767, 5.565, 18.433], [0.257, 9.324, 24.887], [2.005, 6.554, 23.132], [9.001, -0.083, 19.283], [7.135, 6.396, 19.509], [2.004, 1.305, 23.128], [3.686, 2.798, 20.842], [9.001, 2.777, 24.525], [8.971, 3.844, 20.786], [3.66, 5.374, 21.128], [5.068, 7.319, 20.052], [5.358, 3.752, 17.618], [10.724, -0.023, 21.293], [2.002, 2.776, 24.522], [7.26, 9.324, 24.898], [6.007, 10.172, 19.154], [2.098, 0.991, 12.054], [3.757, 6.884, 24.944], [7.152, 1.299, 13.998], [3.751, 9.923, 21.189], [5.608, 9.186, 20.724], [2.259, 4.812, 17.153], [2.018, 3.803, 20.862], [0.254, 1.63, 24.945], [3.755, 5.441, 23.419], [9.006, 6.555, 23.133], [1.904, 9.245, 20.68], [9.028, 9.18, 20.87], [9.004, 1.307, 23.132], [10.599, 1.168, 19.401], [0.273, 5.195, 21.27], [3.759, 9.327, 24.896], [0.258, 6.882, 24.948], [7.275, -0.035, 21.332], [0.277, 6.348, 19.406], [5.512, 9.275, 22.939], [5.505, 1.303, 23.135], [5.753, 2.391, 19.08], [9.008, 8.028, 24.522], [7.254, 5.44, 23.422], [10.469, 9.218, 16.27], [4.292, 1.055, 14.365], [3.754, 0.191, 23.418], [7.245, 4.073, 24.899], [2.011, 9.276, 22.935], [8.92, 0.992, 16.369], [5.501, 2.778, 24.524], [1.603, -0.113, 19.145], [0.409, 2.6, 20.789], [5.552, 3.603, 20.852], [8.996, 4.027, 22.941], [7.259, 6.88, 24.95], [2.002, 4.025, 22.938], [7.269, 1.179, 19.608], [0.247, 4.072, 24.895], [3.75, 4.076, 24.896], [3.581, 8.554, 14.361], [6.617, 4.707, 16.508], [3.996, 6.972, 14.709], [8.884, 2.485, 19.227], [9.286, 3.569, 15.753], [3.618, 3.462, 16.811], [0.604, 2.197, 17.526], [3.881, 0.81, 12.592], [1.372, 4.436, 15.394], [0.636, 7.038, 14.983], [5.795, 2.011, 14.671], [3.169, 5.861, 13.671], [7.462, 7.967, 20.706], [0.733, 3.287, 12.307], [10.1, 2.138, 16.058], [1.114, 5.491, 13.981], [10.172, 7.586, 16.415], [0.449, 1.605, 12.766], [5.745, 6.836, 14.82], [5.643, 3.58, 14.116], [1.432, 4.564, 19.038], [7.264, 2.569, 21.165], [6.786, 7.228, 17.805], [0.54, 1.618, 14.663], [3.328, 6.571, 16.227], [9.532, 7.591, 18.137], [8.176, 8.71, 12.504], [6.979, 6.423, 16.233], [0.954, 6.496, 17.416]]}, "run_times": ["melt and quench of 2 cells with the learned potential PET-MAD, 64 runs (172 atoms): 3,094 to 6,171 s each on 4 vCPUs (AMD EPYC, Intel Xeon).", "r²SCAN relaxation, 128 runs (172 atoms): 133 to 1,219 s each on 16 vCPUs (AMD EPYC, Intel Xeon).", "HSE06 single point, 4 runs (172 atoms): 680 to 1,584 s each on 16 vCPUs (AMD EPYC, Intel Xeon)."]}